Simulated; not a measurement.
{"formula": "La3AgSnS7", "space_group": "P6_3", "property": "surface energy and band edges", "of": {"face": "(0 0 0 1)", "terminations": ["Sn, with 3 S at 1.01 Å beneath it as cut", "S, with 3 La at 1.14 Å beneath it as cut"]}, "method": {"name": "r²SCAN on a slab, with HSE06 for the band edges that are marked so", "program": "dft", "known_error": "We haven't tested such a face's values against measurement."}, "notes": ["The surface stress is rough: in our test on one face of a metal, it went from 0.8 to 1.9 N/m with the mesh and the thickness.", "The cut isn't flat, but goes round some atoms.", "The cut breaks 9.5 La–S (2.99 to 3.30 Å) and 2.1 Sn–S (2.36 Å) bonds per nm², besides 1.1 Ag–Ag (3.02 Å) contacts, for the two new faces together.", "The slab's two sides differ, so its energy and stress are their means, and any pair of numbers is in the order of the terminations.", "The slab is bare and stoichiometric. A learned potential (PET-OMat) chose its cut and starting positions, from which r²SCAN relaxed it, with its middle held. A reconstruction may have been missed.", "The values leave out spin–orbit coupling.", "The remaining notes are on the crystal's structure and ground state.", "r²SCAN puts Cu's and Ag's filled d levels too high, so such a compound's gap is typically 0.6 to 1.1 eV too narrow, and can close."], "caution": "Some of these results are doubtful; see the notes after them.", "values": {"mean_surface_energy_J_per_m2": 0.76, "ionisation_energy_eV": null, "electron_affinity_eV": null, "mean_tensile_surface_stress_averaged_over_directions_N_per_m": 1.0, "outer_atoms_move_out_from_slab_middle_A": [{"Sn": -0.3}, {"S": -0.12}]}, "structure": {"cell": {"a": 10.486, "c": 6.049}, "sites": [["Ag", "2a", 0, 0, 0], ["La", "6c", 0.1311, 0.359, 0.0654], ["Sn", "2b", "1/3", "2/3", 0.6435], ["S", "2b", "1/3", "2/3", 0.2541], ["S", "6c", 0.0953, 0.5788, 0.8108], ["S", "6c", 0.1003, 0.2664, 0.5392]], "relaxed_in": "r²SCAN", "starting_structure": "a calculated one from the Materials Project", "slab": {"atoms": 72, "thickness_A": 18.1, "surface_cell": {"a": 10.49, "b": 10.49, "gamma": 120.0}}}, "ground_state": {"method": "r²SCAN", "program": "dft", "energy_above_hull_meV_per_atom": 0, "magnetic_order": "none"}, "notes_on_the_results": {"notes": ["Once relaxed, the slab seems to have an electric field inside, which tilts its levels from one face to the other. So its levels are unreliable, and aren't given as values.", "The slab has next to no gap, because its faces have states of their own or charge passes between them. Moments or a larger reconstruction could open a gap and lower the energy.", "Another cut of this face, which the learned potential puts about as low or lower, wasn't calculated to the end or failed a check."]}, "run_times": {"this_property": ["The learned potential PET-OMat, first guess at the structure, which DFT may not use (24 atoms): 8 s on 4 vCPUs (Intel Xeon).", "The learned potential PET-OMat, screening and relaxations of candidate slabs, 4 runs (at most 128 atoms): from 1.9 min (1 face) to 10 min (13 faces) on 16 vCPUs (AMD EPYC), summing to 17 min.", "r²SCAN relaxation in a fixed cell, 11 runs (cell with vacuum): from 17 s (48 atoms, 4 k-points, 6 steps) to 2.0 min (72 atoms, 3 k-points, 6 steps) on 16 vCPUs, summing to 9.9 min.", "r²SCAN single point, 24 runs: from 8 s (48 atoms, 4 k-points, cell with vacuum) to 6.3 min (96 atoms, 30 k-points, cell with vacuum) on 16 vCPUs, summing to 40 min.", "r²SCAN single point, 7 runs: from 28 s (24 atoms, 16 k-points) to 66 s (48 atoms, 2 k-points, cell with vacuum) on 4 vCPUs (Intel Xeon), summing to 6.3 min.", "r²SCAN single point (144 atoms, 18 k-points, cell with vacuum): 6.3 min on 32 vCPUs (Intel Xeon).", "r²SCAN single point with band energies, 5 runs (72 atoms, cell with vacuum): from 70 s to 5.2 min (both of those: 8 k-points, bands at 10 k-points) on 16 vCPUs, summing to 18 min.", "r²SCAN single point with band energies, 2 runs (24 atoms, bands at 1 k-point): 41 s (16 k-points) and 52 s (36 k-points) on 4 vCPUs (Intel Xeon).", "HSE06 single point with band energies (24 atoms, 36 k-points, bands at 5 k-points): 58 s on 32 vCPUs (AMD EPYC).", "HSE06 single point, 5 runs (48 atoms, cell with vacuum): from 87 s (2 k-points) to 2.9 min (4 k-points) on 16 vCPUs (Intel Xeon), summing to 11 min.", "Together these used 30 vCPU-hours.", "These runs were for 8 cuts of its faces together."]}}